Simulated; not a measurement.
{"formula": "TaCoB", "space_group": "Pmmn", "property": "relaxed structure and formation energy", "method": {"name": "r²SCAN", "program": "dft", "known_error": "On magnetic metals in our tests, it missed measured formation enthalpies by 0.08 eV per atom and volumes by 2% on average. Its competing phases and elements may have used one too. Put on one zero, their energies agreed within 0.13 meV per atom in nine of ten, but about one magnetic run in fifty ended in another state."}, "notes": ["A learned potential took the relaxation's first steps, and DFT finished it. No distortion of lower symmetry was looked for, except any that an order of spins or orbitals brings, so the crystal may be unstable against one.", "The values with spin–orbit coupling rest on a further run, with no atom moved and the spins started along c. All the others leave it out.", "The hull is built from a list of measured and predicted phases of these elements, in the same method. Most of those were relaxed by a learned potential and then loosely by DFT, which in a few left the potential's cell as it was.", "In our tests the cohesive energies of 22 transition metals missed by 0.4 eV per atom on average, and a compound carries its elements' errors in proportion.", "The states at the Fermi level are averaged over about 0.1 eV.", "A label such as Ta1 counts that element's sites, in the structure's order.", "The formation energy is relative to bcc Ta, ferromagnetic fcc Co (lower in r²SCAN than its usual form) and α-rhombohedral B.", "A real form can lie above another if it is made at high pressure or temperature. DFT can also misrank two forms, as r²SCAN puts rutile above anatase, and hcp Co above bcc.", "r²SCAN puts the magnetic metals Cr, Fe and Co too low in energy beside many of their compounds, so one that has been made can seem unstable, most of all where that element is among its competing phases. In our tests, the formation energies of CoSb, Co₂P, Zr₂Co, HfCo₂, FeGe, FeSi and Cr₃Si lay about 0.1 to 0.2 eV per atom above measured ones, but those of Pt's alloys with Cr or Fe (CrPt₃, FePt, FePt₃ and Fe₃Pt) lay about as far below.", "r²SCAN can give a metal moments that are too large, or that the real one lacks, and can choose the wrong order."], "values": {"formation_energy_eV_per_atom": -0.605, "energy_above_hull_meV_per_atom": 9, "cohesive_energy_eV_per_atom": 6.9, "band_gap_eV": 0.0, "states_at_fermi_level_per_eV_per_atom": 0.28, "unenhanced_sommerfeld_coefficient_mJ_per_K2_per_mol_of_atoms": 0.67, "density_g_per_cm3": 12.8, "volume_Å3_per_atom": 10.84, "magnetic_order": "antiferromagnetic", "kind_of_order_is_decided_in_this_method": true, "net_moment_μB_per_formula_unit": 0.0, "formation_energy_with_spin_orbit_eV_per_atom": -0.606, "band_gap_with_spin_orbit_eV": 0.0, "states_at_fermi_level_with_spin_orbit_per_eV_per_atom": 0.29, "dimensions_of_bonding": 3, "is_polar": false, "nearest_neighbours_Å": {"Co–B": 2.1, "Ta–B": 2.39}, "neighbours": {"Ta1": "5 B (4 at 2.42 and 1 at 2.44 Å), 6 Co (2 at 2.60 and 4 at 2.66 Å) and 6 Ta (2 at 3.10, 2 at 3.13 and 2 at 3.22 Å)", "Ta2": "5 B (4 at 2.41 and 1 at 2.45 Å), 5 Co (2 at 2.62, 2 at 2.64 and 1 at 2.81 Å) and 7 Ta at 2.93 to 3.22 Å", "Ta3": "5 B (2 at 2.39, 2 at 2.42 and 1 at 2.45 Å), 7 Co (2 at 2.58, 1 at 2.65 and 4 at 2.67 Å) and 5 Ta at 3.08 to 3.22 Å", "Co1 and Co3": "4 B at 2.16 to 2.32 Å, 2 Co at 2.49 to 2.50 Å and 6 Ta at 2.60 to 2.67 Å [CoB₄ tetrahedron, angles 96 to 117°]", "Co2": "4 B (2 at 2.10, 1 at 2.24 and 1 at 2.29 Å), 2 Co at 2.49 Å and 6 Ta at 2.58 to 2.81 Å [CoB₄ tetrahedron, angles 98 to 118°]", "B1": "6 Co at 2.16 Å and 3 Ta (1 at 2.44 and 2 at 2.45 Å) [BCo₆Ta₃ tricapped trigonal prism]", "B2": "4 Co (2 at 2.10, 1 at 2.29 and 1 at 2.32 Å) and 5 Ta (2 at 2.41, 2 at 2.42 and 1 at 2.45 Å)", "B3": "3 Co (1 at 2.24 and 2 at 2.30 Å) and 6 Ta (2 at 2.39, 2 at 2.41 and 2 at 2.42 Å)"}, "lowest_mixture_of_other_formulas": [{"formula": "TaB", "space_group": "Cmcm", "share_of_atoms": 0.667, "formation_energy_eV_per_atom": -0.884, "structure_is_from": "the Materials Project"}, {"formula": "Co", "share_of_atoms": 0.333}], "energy_above_that_mixture_meV_per_atom": -16}, "structure": {"origin_choice": 2, "cell": {"a": 3.216, "b": 17.082, "c": 5.922}, "sites": [["Ta", "2a", 0.25, 0.25, 0.1446], ["Ta", "4e", 0.25, 0.0708, 0.032], ["Ta", "4e", 0.25, 0.1259, 0.5272], ["Co", "2b", 0.25, 0.75, 0.5107], ["Co", "4e", 0.25, 0.524, 0.6448], ["Co", "4e", 0.25, 0.6771, 0.1441], ["B", "2a", 0.25, 0.25, 0.7329], ["B", "4e", 0.25, 0.5481, 0.2647], ["B", "4e", 0.25, 0.6485, 0.7654]], "relaxed_in": "r²SCAN", "before_relaxation": {"source": "a calculated one from the Materials Project", "space_group": "Pmmn", "origin_choice": 2, "cell": {"a": 3.283, "b": 16.977, "c": 5.891}, "sites": [["Ta", "2a", 0.25, 0.25, 0.1437], ["Ta", "4e", 0.25, 0.0707, 0.0284], ["Ta", "4e", 0.25, 0.125, 0.5219], ["Co", "2b", 0.25, 0.75, 0.506], ["Co", "4e", 0.25, 0.5238, 0.6445], ["Co", "4e", 0.25, 0.6789, 0.1501], ["B", "2a", 0.25, 0.25, 0.7312], ["B", "4e", 0.25, 0.5486, 0.2677], ["B", "4e", 0.25, 0.6497, 0.7709]]}}, "notes_on_the_results": {"notes": ["The crystal lies 9 meV per atom above another structure of this formula, one built by analogy with a form of TaFeB, in space group P-62m. That structure has a formation energy of −0.614 eV per atom and 10.9 Å³ per atom, and is listed with 9 atoms in its primitive cell. On its own mesh of k-points, that structure's gap is zero in r²SCAN.", "The relaxed crystal is itself among the listed phases, one from the Materials Project, and the Materials Project or the COD lists a sample in its space group."]}, "run_times": {"relaxation_and_ground_state": ["The learned potential PET-OMat, first guess at the structure, which DFT may not use (30 atoms): 9 s on 4 vCPUs (Intel Xeon).", "r²SCAN single point (30 atoms, 30 k-points, spin-polarised): 44 s on 4 vCPUs (AMD EPYC).", "r²SCAN single point, 12 runs: from 13 s (30 atoms, 144 k-points, light settings) to 2.2 min (60 atoms, 144 k-points, spin-polarised) on 16 vCPUs (AMD EPYC), summing to 13 min.", "r²SCAN relaxation, 4 runs: from 32 s (30 atoms, 140 k-points, 8 steps) to 2.8 min (60 atoms, 72 k-points, spin-polarised, 6 steps) on 16 vCPUs (AMD EPYC), summing to 6.7 min.", "r²SCAN single point, 7 runs (30 atoms, 144 k-points, spin-polarised, light settings): 4.9 to 16 min each on 16 vCPUs (AMD EPYC), summing to 87 min.", "r²SCAN single point, 5 runs (spin-polarised, light settings): from 7.1 min (30 atoms, 144 k-points) to 20 min (60 atoms, 72 k-points) on 32 vCPUs, summing to 68 min.", "r²SCAN single point, with its SCF unconverged, 4 runs (spin-polarised, light settings): from 4.5 min to 12 min (both of those: 60 atoms, 72 k-points) on 16 vCPUs (AMD EPYC), summing to 30 min.", "r²SCAN single point with band energies (60 atoms, 144 k-points, bands at 146 k-points, spin-polarised): 5.3 min on 16 vCPUs (AMD EPYC).", "r²SCAN single point with density of states (60 atoms, 30 k-points, 240-point k-mesh for the density of states, spin-polarised): 2.3 min on 16 vCPUs (AMD EPYC).", "r²SCAN+SOC single point with density of states (60 atoms, 30 k-points, 240-point k-mesh for the density of states): 1.9 h on 16 vCPUs (AMD EPYC).", "Together these used 104 vCPU-hours."]}}